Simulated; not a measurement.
{"formula": "MnTa3(PO4)6", "space_group": "P1", "property": "electric field gradients and quadrupole couplings", "method": {"name": "r²SCAN+U (U = 1.7 eV on Mn)", "program": "dft", "known_error": "In our tests on 74 crystals, none a known magnet or with a U, 83 quadrupole couplings lay typically 10% from the measured ones, but small ones can be far off, and in four salts with nearly degenerate d orbitals Fe's Mössbauer splittings were mostly 1.6 to 3 times too large."}, "notes": ["The gradients are for atoms at rest. Vzz is the tensor's principal value of largest size. A coupling is the size of eQVzz/h, for the isotope's tabulated quadrupole moment Q (Stone, IAEA, INDC(NDS)-0833, 2021). A site's number counts its element's sites in the structure's order.", "Spin–orbit coupling is left out, which can move the gradients at and beside Ta. In our tests it moved some heavy elements' by next to nothing, and Bi's in Bi₂Se₃ by over half.", "The gradients are those of the magnetic state, whose order, uneven filling of the orbitals or slight distortion can give a site a gradient or an asymmetry that the structure's symmetry forbids. Where it makes a site's atoms differ, the largest is given. An NQR line leaves out the hyperfine field of that order, which would split it.", "The remaining notes are on the crystal's structure and ground state.", "In our tests on oxides, the gap in r²SCAN with a U missed measured ones by 0.5 eV on average, and was about as often too wide as too narrow.", "r²SCAN+U can choose the wrong magnetic order, or give one to a crystal that really has none.", "With a U, an order of the d orbitals can distort a crystal far more than it really does."], "caution": "The crystal's structure or ground state is in some doubt; see the notes after the results.", "structure": {"cell": {"a": 8.564, "b": 8.609, "c": 8.881, "alpha": 90.75, "beta": 118.04, "gamma": 119.62}, "sites": [["Mn", "1a", 0, 0, 0], ["Ta", "1a", 0.4223, 0.7106, 0.1376], ["Ta", "1a", 0.4279, 0.2131, 0.6456], ["Ta", "1a", 0.994, 0.4969, 0.4938], ["P", "1a", 0.2038, 0.8223, 0.3146], ["P", "1a", 0.2055, 0.8906, 0.823], ["P", "1a", 0.4881, 0.3808, 0.311], ["P", "1a", 0.4964, 0.6107, 0.8161], ["P", "1a", 0.9292, 0.3204, 0.8211], ["P", "1a", 0.93, 0.1045, 0.308], ["O", "1a", 0.0434, 0.8916, 0.8474], ["O", "1a", 0.0459, 0.8399, 0.1591], ["O", "1a", 0.082, 0.6379, 0.3487], ["O", "1a", 0.0854, 0.7288, 0.6521], ["O", "1a", 0.1132, 0.505, 0.9817], ["O", "1a", 0.1255, 0.1358, 0.4805], ["O", "1a", 0.2848, 0.5585, 0.6462], ["O", "1a", 0.3195, 0.2066, 0.1519], ["O", "1a", 0.3431, 0.074, 0.7952], ["O", "1a", 0.3449, 0.9855, 0.4909], ["O", "1a", 0.3618, 0.8647, 0.9824], ["O", "1a", 0.3634, 0.8122, 0.2854], ["O", "1a", 0.4683, 0.5495, 0.2817], ["O", "1a", 0.4676, 0.6095, 0.9753], ["O", "1a", 0.4936, 0.3529, 0.4842], ["O", "1a", 0.5118, 0.442, 0.7907], ["O", "1a", 0.6803, 0.7925, 0.8424], ["O", "1a", 0.7101, 0.4461, 0.3486], ["O", "1a", 0.7178, 0.2771, 0.7951], ["O", "1a", 0.7289, 0.9186, 0.2735], ["O", "1a", 0.9054, 0.2644, 0.3435], ["O", "1a", 0.919, 0.3635, 0.6497], ["O", "1a", 0.9517, 0.1085, 0.1485], ["O", "1a", 0.9535, 0.1617, 0.8423]], "relaxed_in": "r²SCAN+U (U = 1.7 eV on Mn)", "starting_structure": "a guess, made by putting other elements into another crystal's structure, and relaxing or resizing it with learned potentials"}, "values": {"sites": {"Mn": {"Vzz_1e21_V_per_m2": 11.8, "asymmetry": 0.01, "Vzz_axis": "towards a neighbouring O", "isotope": "55Mn", "quadrupole_coupling_size_MHz": 93.8, "highest_NQR_line_MHz": 28.2}, "Ta1": {"Vzz_1e21_V_per_m2": -10.6, "asymmetry": 0.73, "isotope": "181Ta", "quadrupole_coupling_size_MHz": 809, "highest_NQR_line_MHz": 163}, "Ta2": {"Vzz_1e21_V_per_m2": -8.08, "asymmetry": 0.05, "isotope": "181Ta", "quadrupole_coupling_size_MHz": 620, "highest_NQR_line_MHz": 133}, "Ta3": {"Vzz_1e21_V_per_m2": 9.28, "asymmetry": 0.33, "isotope": "181Ta", "quadrupole_coupling_size_MHz": 711, "highest_NQR_line_MHz": 151}, "P1": {"Vzz_1e21_V_per_m2": -3.38, "asymmetry": 0.15}, "P2": {"Vzz_1e21_V_per_m2": -2.44, "asymmetry": 0.57}, "P3": {"Vzz_1e21_V_per_m2": -3.43, "asymmetry": 0.26}, "P4": {"Vzz_1e21_V_per_m2": -4.11, "asymmetry": 0.17}, "P5": {"Vzz_1e21_V_per_m2": -4.05, "asymmetry": 0.3}, "P6": {"Vzz_1e21_V_per_m2": -1.89, "asymmetry": 0.62}, "O1": {"Vzz_1e21_V_per_m2": 11.3, "asymmetry": 0.24, "isotope": "17O", "quadrupole_coupling_size_MHz": 6.97, "highest_NQR_line_MHz": 2.07}, "O2": {"Vzz_1e21_V_per_m2": 9.39, "asymmetry": 0.1, "isotope": "17O", "quadrupole_coupling_size_MHz": 5.81, "highest_NQR_line_MHz": 1.74}, "O3": {"Vzz_1e21_V_per_m2": 9.47, "asymmetry": 0.13, "isotope": "17O", "quadrupole_coupling_size_MHz": 5.86, "highest_NQR_line_MHz": 1.75}, "O4": {"Vzz_1e21_V_per_m2": 10.3, "asymmetry": 0.05, "isotope": "17O", "quadrupole_coupling_size_MHz": 6.38, "highest_NQR_line_MHz": 1.91}, "O5": {"Vzz_1e21_V_per_m2": 10.1, "asymmetry": 0.1, "isotope": "17O", "quadrupole_coupling_size_MHz": 6.24, "highest_NQR_line_MHz": 1.87}, "O6": {"Vzz_1e21_V_per_m2": 10.3, "asymmetry": 0.03, "isotope": "17O", "quadrupole_coupling_size_MHz": 6.37, "highest_NQR_line_MHz": 1.91}, "O7": {"Vzz_1e21_V_per_m2": 9.78, "asymmetry": 0.13, "isotope": "17O", "quadrupole_coupling_size_MHz": 6.05, "highest_NQR_line_MHz": 1.81}, "O8": {"Vzz_1e21_V_per_m2": 9.37, "asymmetry": 0.14, "isotope": "17O", "quadrupole_coupling_size_MHz": 5.8, "highest_NQR_line_MHz": 1.73}, "O9": {"Vzz_1e21_V_per_m2": 9.93, "asymmetry": 0.06, "isotope": "17O", "quadrupole_coupling_size_MHz": 6.15, "highest_NQR_line_MHz": 1.84}, "O10": {"Vzz_1e21_V_per_m2": 9.72, "asymmetry": 0.09, "isotope": "17O", "quadrupole_coupling_size_MHz": 6.02, "highest_NQR_line_MHz": 1.8}, "O11": {"Vzz_1e21_V_per_m2": 10.2, "asymmetry": 0.11, "isotope": "17O", "quadrupole_coupling_size_MHz": 6.33, "highest_NQR_line_MHz": 1.9}, "O12": {"Vzz_1e21_V_per_m2": 9.46, "asymmetry": 0.08, "isotope": "17O", "quadrupole_coupling_size_MHz": 5.86, "highest_NQR_line_MHz": 1.75}, "O13": {"Vzz_1e21_V_per_m2": 9.92, "asymmetry": 0.03, "isotope": "17O", "quadrupole_coupling_size_MHz": 6.14, "highest_NQR_line_MHz": 1.84}, "O14": {"Vzz_1e21_V_per_m2": 9.57, "asymmetry": 0.14, "isotope": "17O", "quadrupole_coupling_size_MHz": 5.92, "highest_NQR_line_MHz": 1.77}, "O15": {"Vzz_1e21_V_per_m2": 10.2, "asymmetry": 0.05, "isotope": "17O", "quadrupole_coupling_size_MHz": 6.32, "highest_NQR_line_MHz": 1.89}, "O16": {"Vzz_1e21_V_per_m2": 9.39, "asymmetry": 0.08, "isotope": "17O", "quadrupole_coupling_size_MHz": 5.81, "highest_NQR_line_MHz": 1.74}, "O17": {"Vzz_1e21_V_per_m2": 9.44, "asymmetry": 0.12, "isotope": "17O", "quadrupole_coupling_size_MHz": 5.84, "highest_NQR_line_MHz": 1.75}, "O18": {"Vzz_1e21_V_per_m2": 9.52, "asymmetry": 0.04, "isotope": "17O", "quadrupole_coupling_size_MHz": 5.89, "highest_NQR_line_MHz": 1.77}, "O19": {"Vzz_1e21_V_per_m2": 9.72, "asymmetry": 0.1, "isotope": "17O", "quadrupole_coupling_size_MHz": 6.02, "highest_NQR_line_MHz": 1.8}, "O20": {"Vzz_1e21_V_per_m2": 10.1, "asymmetry": 0.07, "isotope": "17O", "quadrupole_coupling_size_MHz": 6.27, "highest_NQR_line_MHz": 1.88}, "O21": {"Vzz_1e21_V_per_m2": 10.0, "asymmetry": 0.04, "isotope": "17O", "quadrupole_coupling_size_MHz": 6.2, "highest_NQR_line_MHz": 1.86}, "O22": {"Vzz_1e21_V_per_m2": 9.75, "asymmetry": 0.1, "isotope": "17O", "quadrupole_coupling_size_MHz": 6.03, "highest_NQR_line_MHz": 1.81}, "O23": {"Vzz_1e21_V_per_m2": 11.2, "asymmetry": 0.22, "isotope": "17O", "quadrupole_coupling_size_MHz": 6.91, "highest_NQR_line_MHz": 2.05}, "O24": {"Vzz_1e21_V_per_m2": 9.5, "asymmetry": 0.12, "isotope": "17O", "quadrupole_coupling_size_MHz": 5.88, "highest_NQR_line_MHz": 1.76}}}, "ground_state": {"method": "r²SCAN+U", "program": "dft", "energy_above_hull_meV_per_atom": 0, "magnetic_order": "ferromagnetic", "kind_of_order_is_decided_in_this_method": false}, "notes_on_the_results": {"notes": ["By Löwdin's projections, Mn's d orbitals hold 4.87 electrons, and dxy + dx²−y² − (dxz + dyz)/2 − dz² is +0.55, with z along the axis of Vzz. These counts move charge from anions to cations, so they compare only between sites with like neighbours, and to about 0.03 electron. A positive imbalance makes Vzz more positive, but uneven p orbitals, which aren't counted, often outweigh it.", "The remaining notes are on the crystal's structure and ground state.", "The crystal's relaxation began in space group R3 with 34 atoms in the primitive cell, and didn't keep that symmetry.", "The magnetic order is undecided, since the lowest states are too close to rank with confidence. The spins lie 8.6 Å or more apart and hardly couple, so they would be paramagnetic at all but the lowest temperatures.", "The gap depends on the order: in r²SCAN+U and on the same k-points, another state, with opposed spins and no net moment, has a gap that is 0.08 eV wider.", "The electrons with a U may settle in several states, and this is the lowest that a search found in this cell."]}, "run_times": {"this_property": ["r²SCAN+U single point with electric field gradients (34 atoms, 120 k-points, spin-polarised): 2.9 min on 16 vCPUs (AMD EPYC).", "r²SCAN+U single point (34 atoms, 120 k-points, spin-polarised): 3.9 min on 16 vCPUs (AMD EPYC).", "Together these used 1.8 vCPU-hours."]}}